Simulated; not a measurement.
{"formula": "CaNiAgGe", "space_group": "P4/nmm", "property": "relaxed structure and formation energy", "method": {"name": "r²SCAN", "program": "dft", "known_error": "On alloys and other crystals with few anions or none in our tests, it missed measured formation enthalpies by 0.05 eV per atom and volumes by 1.5% on average. Its competing phases and elements may have used any of our builds. Put on one zero, their energies agreed within 0.13 meV per atom in nine of ten, but about one magnetic run in fifty ended in another state."}, "notes": ["A learned potential took the relaxation's first steps, and DFT finished it. No distortion of lower symmetry was looked for, except any that an order of spins or orbitals brings, so the crystal may be unstable against one.", "The hull is built from a list of measured and predicted phases of these elements, in the same method. Most of those were relaxed by a learned potential and then loosely by DFT, which in a few left the potential's cell as it was.", "In our tests the cohesive energies of 22 transition metals missed by 0.4 eV per atom on average, and a compound carries its elements' errors in proportion.", "The states at the Fermi level are averaged over about 0.1 eV.", "The formation energy is relative to fcc Ca, ferromagnetic fcc Ni, fcc Ag and diamond Ge.", "Our list of phases has no other structure of this formula, so none was compared."], "values": {"formation_energy_eV_per_atom": -0.356, "energy_above_hull_meV_per_atom": 103, "cohesive_energy_eV_per_atom": 3.73, "band_gap_eV": 0.0, "states_at_fermi_level_per_eV_per_atom": 0.63, "unenhanced_sommerfeld_coefficient_mJ_per_K2_per_mol_of_atoms": 1.48, "density_g_per_cm3": 5.87, "volume_Å3_per_atom": 19.76, "magnetic_order": "none", "dimensions_of_bonding": 3, "is_polar": false, "nearest_neighbours_Å": {"Ni–Ge": 2.34, "Ag–Ag": 2.81, "Ca–Ge": 3.06}, "neighbours": {"Ca": "4 Ge at 3.06 Å, 4 Ni at 3.16 Å and 4 Ag at 3.23 Å", "Ni": "4 Ge at 2.34 Å, 4 Ni at 2.81 Å and 4 Ca at 3.16 Å", "Ag": "4 Ag at 2.81 Å and 4 Ca at 3.23 Å", "Ge": "4 Ni at 2.34 Å and 4 Ca at 3.06 Å"}, "shortest_distances_of_other_pairs_Å": {"Ge–Ge": 3.74, "Ca–Ca": 3.97}, "lowest_mixture_of_other_formulas": [{"formula": "Ca3Ni4Ge4", "space_group": "I-43m", "share_of_atoms": 0.589, "formation_energy_eV_per_atom": -0.574, "structure_is_from": "Alexandria"}, {"formula": "Ca2Ag7", "space_group": "Cmcm", "share_of_atoms": 0.321, "formation_energy_eV_per_atom": -0.218, "structure_is_from": "the Materials Project"}, {"formula": "CaNi2Ge2", "space_group": "I4/mmm", "share_of_atoms": 0.089, "formation_energy_eV_per_atom": -0.557, "structure_is_from": "the Materials Project"}], "energy_above_that_mixture_meV_per_atom": 103}, "structure": {"origin_choice": 2, "cell": {"a": 3.974, "c": 10.01}, "sites": [["Ca", "2c", 0.25, 0.25, 0.2454], ["Ni", "2a", 0.75, 0.25, 0], ["Ag", "2b", 0.75, 0.25, 0.5], ["Ge", "2c", 0.25, 0.25, 0.8768]], "relaxed_in": "r²SCAN", "before_relaxation": {"source": "a calculated one from the Alexandria database", "space_group": "P4/nmm", "origin_choice": 2, "cell": {"a": 4.035, "c": 9.969}, "sites": [["Ca", "2c", 0.25, 0.25, 0.2436], ["Ni", "2a", 0.75, 0.25, 0], ["Ag", "2b", 0.75, 0.25, 0.5], ["Ge", "2c", 0.25, 0.25, 0.8749]]}}, "notes_on_the_results": {"notes": ["No lower state came from starting with parallel or opposed spins."]}, "run_times": {"relaxation_and_ground_state": ["The learned potential PET-OMat, first guess at the structure, which DFT may not use (8 atoms): 9 s on 4 vCPUs (AMD EPYC).", "r²SCAN single point, 10 runs: from 5 s (8 atoms, 196 k-points, light settings) to 33 s (8 atoms, 196 k-points, spin-polarised, light settings) on 4 vCPUs, summing to 2.1 min.", "r²SCAN single point, 2 runs (16 atoms, spin-polarised, light settings): 34 s (128 k-points) and 35 s (100 k-points) on 16 vCPUs (Intel Xeon).", "r²SCAN relaxation (8 atoms, 256 k-points, 5 steps): 10 s on 4 vCPUs (AMD EPYC).", "r²SCAN single point with band energies (8 atoms, 294 k-points, bands at 149 k-points): 12 s on 4 vCPUs (AMD EPYC).", "Together these used 29 vCPU-minutes."]}}